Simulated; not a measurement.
{"series": "Core levels after adsorption of oxidants on bare Si(100), with buckled dimers (p(2×2))", "what_changes": "the oxidant", "about": "These values are gathered from the members' own records, and the series may have further members that aren't given here. A pair of members is compared in the methods that have both. The methods disagree on it if two put it in opposite orders, each by more than any stated margin, and it's otherwise too close to tell if one is within that margin. Signs are counted likewise. A percentage is null where the mean size is within the margin. Agreement between methods doesn't show that they're right.", "quantities": [{"quantity": "O 1s binding energy from the clean face's vacuum level, in eV", "methods_and_checks": ["Plane-wave PAW DFT in VASP 6.6.1, as the difference of total energies with and without a core hole, corrected on a surface for the hole's periodic images. Each functional takes the same structure, which r²SCAN+rVV10 in our DFT code relaxed, mostly from a learned potential's proposal. Each element's binding energies are tied to one measured line, so the functionals' agreement on their size shows little, and it's their changes between members that test them. The runs have a frozen core, and on our test molecules r²SCAN's 2p shifts of Al, Si, P and S were on average 6 to 7% larger than all-electron PySCF's, by up to 0.6 eV, and some metals' were off by as large a share or more. A small shift whose initial- and final-state parts nearly cancel can be off by a larger one. A member with unlike atoms of an element gives the sort that its note names. Unless the quantity names an element, that atom can be of another element from one member to the next, as the one that binds comes first. Outside metals each face has its own zero, its vacuum level, so a change of binding energy between faces includes that of their potentials, and spectra wouldn't show it as it stands. Members can differ in their site and coverage, and their own records have the known errors."], "members": [{"member": "H2O", "note": "1s of O in H2O, bonded to 2 H, and to Si of the surface", "r²SCAN": 540.01, "HSE06": 540.0, "PBEsol": 539.79}, {"member": "H2O2", "note": "1s of O in H2O2, bonded to H and O, and to Si of the surface; its own record has a doubt. Its energy was slow to settle, probably as electrons drifted into a level that the hole pulls down, so every functional's value may include some or all of that transfer.", "r²SCAN": 539.58, "HSE06": 539.92, "PBEsol": 539.37}, {"member": "N2O", "note": "1s of O in N2O, bonded to N; its own record has a doubt. Its energy was slow to settle, probably as electrons drifted into a level that the hole pulls down, so every functional's value may include some or all of that transfer.", "r²SCAN": 535.85, "HSE06": 535.68, "PBEsol": 535.93}, {"member": "CO2", "note": "1s of O in CO2, bonded to C, and to Si of the surface", "r²SCAN": 536.51, "HSE06": 536.43, "PBEsol": 536.58}], "agreement": {"margin": 0.1, "all methods": {"on_each_member's_sign": {"agree": 4, "disagree": 0}, "on_each_pair's_order": {"agree": 5, "disagree": 0, "too_close_to_tell": 1}}, "HSE06 against r²SCAN": {"on_each_member's_sign": {"agree": 4, "disagree": 0}, "on_each_pair's_order": {"agree": 5, "disagree": 0, "too_close_to_tell": 1}, "mean_difference": 0.02, "mean_absolute_difference_as_percent_of_the_mean_size": 0.0, "mean_absolute_difference_in_changes_between_members_as_percent_of_their_mean_size": 10.3}, "PBEsol against r²SCAN": {"on_each_member's_sign": {"agree": 4, "disagree": 0}, "on_each_pair's_order": {"agree": 6, "disagree": 0}, "mean_difference": -0.07, "mean_absolute_difference_as_percent_of_the_mean_size": 0.0, "mean_absolute_difference_in_changes_between_members_as_percent_of_their_mean_size": 7.6}}}, {"quantity": "shift of the named atom's line from the free molecule's, in eV", "methods_and_checks": ["Plane-wave PAW DFT in VASP 6.6.1, as the difference of total energies with and without a core hole, corrected on a surface for the hole's periodic images. Each functional takes the same structure, which r²SCAN+rVV10 in our DFT code relaxed, mostly from a learned potential's proposal. Each element's binding energies are tied to one measured line, so the functionals' agreement on their size shows little, and it's their changes between members that test them. The runs have a frozen core, and on our test molecules r²SCAN's 2p shifts of Al, Si, P and S were on average 6 to 7% larger than all-electron PySCF's, by up to 0.6 eV, and some metals' were off by as large a share or more. A small shift whose initial- and final-state parts nearly cancel can be off by a larger one. A member with unlike atoms of an element gives the sort that its note names. Unless the quantity names an element, that atom can be of another element from one member to the next, as the one that binds comes first. Outside metals each face has its own zero, its vacuum level, so a change of binding energy between faces includes that of their potentials, and spectra wouldn't show it as it stands. Members can differ in their site and coverage, and their own records have the known errors."], "members": [{"member": "H2O", "note": "1s of O in H2O, bonded to 2 H, and to Si of the surface; counted from free H2O's O bonded to 2 H", "r²SCAN": 0.11, "HSE06": 0.1, "PBEsol": -0.11}, {"member": "H2O2", "note": "1s of O in H2O2, bonded to H and O, and to Si of the surface; counted from free H2O2's O bonded to H and O; its own record has a doubt. Its energy was slow to settle, probably as electrons drifted into a level that the hole pulls down, so every functional's value may include some or all of that transfer.", "r²SCAN": -1.29, "HSE06": -0.98, "PBEsol": -1.6}, {"member": "N2O", "note": "1s of N in N2O, bonded to O and N, and to Si of the surface; counted from free N2O's N bonded to N and O; its own record has a doubt. Its energy was slow to settle, probably as electrons drifted into a level that the hole pulls down, so every functional's value may include some or all of that transfer.", "r²SCAN": -5.75, "HSE06": -5.84, "PBEsol": -5.59}, {"member": "CO2", "note": "1s of O in CO2, bonded to C, and to Si of the surface; counted from free CO2's O bonded to C", "r²SCAN": -4.93, "HSE06": -5.0, "PBEsol": -4.84}], "agreement": {"margin": 0.1, "all methods": {"on_each_member's_sign": {"agree": 3, "disagree": 1}, "on_each_pair's_order": {"agree": 6, "disagree": 0}}, "HSE06 against r²SCAN": {"on_each_member's_sign": {"agree": 3, "disagree": 0, "too_close_to_tell": 1}, "on_each_pair's_order": {"agree": 6, "disagree": 0}, "mean_difference": 0.035, "mean_absolute_difference_as_percent_of_the_mean_size": 4.0, "mean_absolute_difference_in_changes_between_members_as_percent_of_their_mean_size": 5.9}, "PBEsol against r²SCAN": {"on_each_member's_sign": {"agree": 3, "disagree": 1}, "on_each_pair's_order": {"agree": 6, "disagree": 0}, "mean_difference": -0.07, "mean_absolute_difference_as_percent_of_the_mean_size": 6.5, "mean_absolute_difference_in_changes_between_members_as_percent_of_their_mean_size": 8.1}}}, {"quantity": "shift from the substrate's own line, of a surface atom that the species has changed, in eV", "methods_and_checks": ["Plane-wave PAW DFT in VASP 6.6.1, as the difference of total energies with and without a core hole, corrected on a surface for the hole's periodic images. Each functional takes the same structure, which r²SCAN+rVV10 in our DFT code relaxed, mostly from a learned potential's proposal. Each element's binding energies are tied to one measured line, so the functionals' agreement on their size shows little, and it's their changes between members that test them. The runs have a frozen core, and on our test molecules r²SCAN's 2p shifts of Al, Si, P and S were on average 6 to 7% larger than all-electron PySCF's, by up to 0.6 eV, and some metals' were off by as large a share or more. A small shift whose initial- and final-state parts nearly cancel can be off by a larger one. A member with unlike atoms of an element gives the sort that its note names. Unless the quantity names an element, that atom can be of another element from one member to the next, as the one that binds comes first. Outside metals each face has its own zero, its vacuum level, so a change of binding energy between faces includes that of their potentials, and spectra wouldn't show it as it stands. Members can differ in their site and coverage, and their own records have the known errors."], "members": [{"member": "H2O", "note": "2p3/2 of surface Si bonded to 3 Si, and to O of the species", "r²SCAN": 0.98, "HSE06": 1.02, "PBEsol": 0.9}, {"member": "H2O2", "note": "2p3/2 of surface Si bonded to 3 Si, and to O of the species", "r²SCAN": 0.94, "HSE06": 0.99, "PBEsol": 0.86}, {"member": "N2O", "note": "2p3/2 of surface Si bonded to 3 Si, and to N of the species", "r²SCAN": 0.27, "HSE06": 0.28, "PBEsol": 0.23}, {"member": "CO2", "note": "2p3/2 of surface Si bonded to 3 Si, and to O of the species", "r²SCAN": 0.48, "HSE06": 0.48, "PBEsol": 0.43}], "agreement": {"margin": 0.1, "all methods": {"on_each_member's_sign": {"agree": 4, "disagree": 0}, "on_each_pair's_order": {"agree": 5, "disagree": 0, "too_close_to_tell": 1}}, "HSE06 against r²SCAN": {"on_each_member's_sign": {"agree": 4, "disagree": 0}, "on_each_pair's_order": {"agree": 5, "disagree": 0, "too_close_to_tell": 1}, "mean_difference": 0.025, "mean_absolute_difference_as_percent_of_the_mean_size": 3.7, "mean_absolute_difference_in_changes_between_members_as_percent_of_their_mean_size": 6.9}, "PBEsol against r²SCAN": {"on_each_member's_sign": {"agree": 4, "disagree": 0}, "on_each_pair's_order": {"agree": 5, "disagree": 0, "too_close_to_tell": 1}, "mean_difference": -0.0625, "mean_absolute_difference_as_percent_of_the_mean_size": 9.4, "mean_absolute_difference_in_changes_between_members_as_percent_of_their_mean_size": 5.8}}}]}